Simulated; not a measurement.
{"formula": "CrPt3", "space_group": "Pm-3m", "property": "a calculation that gave no result", "of": {"calculation": "magnetocrystalline anisotropy", "settings": {"functional": "r2SCAN", "self-consistent": false}}, "method": {"name": "magnetocrystalline anisotropy, for the crystal as relaxed in r²SCAN", "program": "dft"}, "notes": ["The remaining notes are on the crystal's structure and ground state.", "A non-collinear magnetic order, of which none was calculated, may be lower.", "r²SCAN can give a metal moments that are too large, or that the real one lacks, and can choose the wrong order."], "caution": "The crystal's structure or ground state is in some doubt; see the notes after the results.", "structure": {"cell": {"a": 3.9}, "sites": [["Cr", "1a", 0, 0, 0], ["Pt", "3c", 0, 0.5, 0.5]], "relaxed_in": "r²SCAN", "starting_structure": "a measured one from the Crystallography Open Database"}, "ground_state": {"method": "r²SCAN", "program": "dft", "energy_above_hull_meV_per_atom": 0, "magnetic_order": "antiferromagnetic", "kind_of_order_is_decided_in_this_method": false}, "notes_on_the_results": {"notes": ["The anisotropy is not settled, since the finest k-mesh gives K = 1.24 MJ/m³, but only to within about 0.66. Spin–orbit coupling is added to the collinear state by second variation. In r²SCAN the spin moments within atomic spheres are Cr ±3.13; Pt ±0.04 and 0.00 μB. The finest k-mesh has 5,400 points, with 135 empty bands and a smearing of 0.1 eV.", "The remaining notes are on the crystal's structure and ground state.", "Learned potentials relaxed some other structures of this formula and put them higher, and DFT didn't calculate them, so one may still be lower.", "The magnetic order is undecided, since the lowest states are too close to rank with confidence.", "In its magnetic order, a distortion strains the crystal by up to 0.5% and shifts atoms by up to 0.04 Å, which is averaged out in the structure that is given."]}, "run_times": {"this_calculation": ["r²SCAN single point with force-theorem magnetic anisotropy, 3 runs (16 atoms, 200 k-points, spin-polarised): from 65 s to 11 min (5,400-point k-mesh for the non-self-consistent bands) on 16 vCPUs, summing to 16 min.", "pymatgen, Ewald sums of magnetic dipoles: 1 s on 4 vCPUs (AMD EPYC).", "Together these used 4.2 vCPU-hours."]}}